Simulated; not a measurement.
{"film": "amorphous In–Ga oxide (In:Ga = 1:5)", "defect": "two H in an oxygen vacancy", "method": "Plane-wave PAW DFT in VASP 6.6.1, with the potentials In_d, Ga_d_GW, Zn, O and H, at 450 eV, in a periodic amorphous cell of about 72 metal atoms, made self-consistent at the one k-point (¼, ¼, ¼). Each run begins with a rough one in PBEsol, which in a charged cell gives a BRMIX warning, as it starts from neutral atoms. Every run is a single point at a structure that r²SCAN relaxed in our DFT code, in a cell that a learned potential had quenched. A defect's structure is a minimum from a search about one site. It needn't be the lowest there, nor its charge the stable one. The cell has one defect for about 100 O, and a uniform background cancels any charge. Its O are matched to the perfect film's by the least movement, which also names any vacant site, and a distance from the defect is from the nearest of that site and its H. r²SCAN and LAK are meta-GGAs, and HSE06 is a screened hybrid. A shift is a core electron's binding energy, as XPS sees it, less its element's mean in the perfect cell. An initial-state shift has no hole, and is that of the depth of r²SCAN's 1s level, for the metals too. A shift with the hole comes from the cost in total energy of taking an electron from one atom's O 1s, In 3d, Ga 2p or Zn 2p shell and out of the cell, while the valence electrons relax, without spin, and the atoms and the other core electrons are held. That cost less the 1s level's depth is set against its mean over eight O, or two atoms of that metal, drawn at random from the perfect cell, and the difference is added to the initial-state shift. A defect's cell is aligned with the perfect one on the levels of the half of the atoms that lie furthest from the defect. The atoms described are any hydroxyl's O, the nearest metal to any H on metal and, where electrons are trapped, the nearby metal or pair of metals whose spheres gain most s electrons in r²SCAN. Beside an H, those must also match the metals that hold the electrons in our DFT code. If that leaves no O or no metal, the most changed one is added, which is that within 4 Å whose 1s level the defect moves most, up or down. In, Ga and Zn count as bonded to O within 2.65, 2.35 and 2.5 Å, and to H within 2.45, 2.2 and 2.25, and H to O within 1.3.", "film's_making": "The film is modelled by 8 cubic, periodic and stoichiometric cells of 180 atoms, with no surface and no hydrogen of their own. A learned potential cooled each from a melt, at 10 K/ps from 1,900 to 700 K, at no pressure. r²SCAN relaxed the cells to zero pressure, though a cube keeps a shear stress of about 1 GPa, and aged them: it put a vacancy (neutral, and +2) or a proton at each O, or a hydride beside each metal atom, relaxed, undid that and relaxed again, and kept any form that was over 0.04 eV lower with no O–O or metal–metal bond. A wider search can still find lower ones. A sputtered or ALD film isn't made so, and its structure may differ.", "known_errors": "An initial-state shift can have the wrong sign beside a defect: in our first 450 or so defects, r²SCAN's hole added 0.4 to 1.0 eV at a hydroxyl, and took 0.3 to 1.0 eV from a metal with trapped electrons, 0.2 ± 0.1 from a hydride's metal and 0.1 ± 0.2 from an O beside a vacancy. Beside a charged defect that was alone, with no free carriers, the shifts would be roughly 0.2 eV higher for each positive charge and lower for each negative one, which can be 100% of them, and that isn't added. The few drawn atoms leave the zero of the shifts with a hole unsure by about 0.04 eV, or 8% of a shift of 0.5 eV. In five defects' cells, a cutoff of 600 eV or four k-points moved r²SCAN's shifts by at most 0.01 eV, or 2% of their mean size. Between gases, such shifts were within about 5% of those of PySCF with all electrons, though each metal had only two or three gases. No larger cell was tried, and no second code has repeated a film.", "lab_check": "Against hydroxyls' measured O 1s shifts in eight crystalline hydroxides and oxyhydroxides, r²SCAN's were 14% (0.16 eV) off on average, mostly too small, which passes our bar of 25%. LAK's and HSE06's were 12% off. In amorphous InGaZnO₄, ZnGa₂O₄ and ZnAl₂O₄, seven separations of O 1s from a metal's line, less the same in that metal's own oxide, were 92% (0.23 eV) off in r²SCAN, which misses that bar, though the sources themselves scatter by 0.1 to 0.3 eV. The shifts of metal–metal bonds in GaSe and InSe had the right sign and were 33% too small, but are too few for a test. No shift at a vacancy or a hydride was checked.", "series": "XPS shifts: pairs of H in oxygen vacancies in amorphous In–Ga oxide (In:Ga = 1:5)", "cell": {"name": "cell 5, site 147", "atoms_with_no_defect": "In12 Ga60 O108", "side_Å": 12.96, "film's_density_g/cm³": 5.5}, "charge": "+2", "hydrogen_is": "one H on metal and a hydroxyl", "metals_about_the_vacant_site_in_the_perfect_film": "Ga3", "atoms_within_4_Å_of_the_defect_or_described_below,_by_their_numbers_in_this_cell,_xyz_in_Å": "the vacant site: 0.08 0.33 -0.07; H 179: 0.00 0.00 0.00; H 180: -2.14 1.31 0.71; O 72: -1.27 1.75 0.93; Ga 43: -0.88 -1.05 -0.80; O 98: -3.70 0.83 0.70; Ga 36: 1.31 -0.30 1.51; Ga 62: -0.30 2.38 -0.50; Ga 42: -4.19 2.50 1.48; O 78: 1.99 -1.49 0.27; Ga 65: -1.21 2.51 2.72; O 153: -2.85 3.49 2.29; O 127: -1.92 -0.17 -2.02; O 97: 0.06 -1.32 2.49; O 130: 0.98 1.23 2.47; O 166: 0.77 -0.24 -2.81; O 100: 0.87 2.40 -1.99; O 129: -1.95 1.14 3.68; O 85: -0.13 -2.53 -1.59; O 92: -1.50 3.00 -1.70; O 93: -2.10 -2.23 0.00; Ga 15: 2.05 1.08 -2.41; O 86: 0.91 3.35 0.51; In 10: -3.64 -1.53 1.18; Ga 32: -5.05 0.71 -0.60; Ga 60: 1.28 -3.04 -0.57; O 116: -4.75 3.44 0.01; O 87: 3.38 0.48 -1.28; In 1: -3.46 3.49 -1.73; O 125: -5.00 1.68 2.93; Ga 63: -0.96 0.23 -3.57; O 176: -2.66 -1.47 3.08; O 73: -4.58 1.63 -2.09; Ga 68: -1.18 -0.59 3.88; Ga 35: 1.55 3.00 2.25; O 148: -4.64 -1.09 -0.99; O 144: 3.50 1.83 1.08; O 95: 2.92 -0.47 2.60; Ga 64: 3.69 -1.29 -0.83", "atoms": [{"line": "O 1s of atom 72", "is": "a hydroxyl's O", "neighbours_(and_how_many_O_each_metal_has)": "Ga at 1.84 Å (4 O), Ga at 1.95 Å (4 O); H at 1.002 Å", "from_the_defect_Å": 1.0, "in_the_perfect_film": "Ga at 1.85 Å (5 O), Ga at 1.87 Å (4 O), Ga at 1.98 Å (5 O)", "moved_from_there_Å": 0.73, "initial-state_shift_in_r²SCAN_eV": 1.0, "of_which_the_change_from_the_perfect_film_eV": 1.54, "shift_with_the_hole_eV": {"r²SCAN": 1.5, "LAK": 1.6, "HSE06": 1.54}}, {"line": "Ga 2p of atom 43", "is": "the nearest metal to an H on metal", "neighbours": "O at 1.82, 1.84 and 1.88 Å; H at 1.59 Å; nearest metal Ga at 2.87 Å", "from_the_defect_Å": 1.59, "in_the_perfect_film": "O at 1.82, 1.85, 1.85 and 1.88 Å; nearest metal Ga at 2.88 Å", "moved_from_there_Å": 0.07, "initial-state_shift_in_r²SCAN_eV": 0.2, "of_which_the_change_from_the_perfect_film_eV": 0.15, "shift_with_the_hole_eV": {"r²SCAN": -0.03, "LAK": -0.04, "HSE06": -0.03}}], "other_atoms_within_4_Å": {"columns": "the atom (and its neighbours), its distance from the defect in Å, its initial-state shift in r²SCAN, and the change in that from the perfect film, in eV", "rows": ["O 98 (InGa2) 1.62 0.23 0.66", "Ga 36 (4 O and 1 H, was 5 O) 2.02 0.49 0.35", "Ga 62 (4 O, was 5 O) 2.13 0.66 0.75", "Ga 42 (4 O, was 5 O) 2.49 0.38 0.65", "O 78 (Ga3) 2.50 0.23 0.01", "Ga 65 (4 O) 2.52 0.14 0.39", "O 153 (Ga3, was InGa3) 2.79 0.68 0.66", "O 127 (Ga3) 2.79 0.20 0.12", "O 97 (Ga3) 2.82 0.35 0.13", "O 130 (Ga3) 2.84 0.08 0.22", "O 166 (Ga3) 2.88 0.55 0.02", "O 100 (Ga3, was Ga4) 2.93 0.45 0.37", "O 129 (InGa2) 2.98 0.10 0.36", "O 85 (Ga3) 3.00 -0.09 -0.08", "O 92 (InGa2) 3.02 0.16 0.28", "O 93 (InGa2) 3.06 0.12 0.05", "Ga 15 (4 O) 3.15 0.31 -0.04", "O 86 (Ga3) 3.19 0.59 0.45", "In 10 (6 O) 3.24 0.26 0.36", "Ga 32 (4 O) 3.24 0.39 0.29", "Ga 60 (5 O) 3.34 -0.03 0.00", "O 116 (In2Ga) 3.44 0.12 0.39", "O 87 (InGa2, was Ga3) 3.52 0.00 -0.07", "In 1 (5 O) 3.53 0.26 0.17", "O 125 (InGa2) 3.64 0.55 0.70", "Ga 63 (4 O) 3.66 0.15 0.00", "O 176 (InGa2) 3.68 -0.25 0.10", "O 73 (InGa2) 3.73 0.30 0.17", "Ga 68 (5 O) 3.82 0.10 0.14", "Ga 35 (4 O) 3.83 -0.10 0.15", "O 148 (InGa3) 3.86 0.72 0.30", "O 144 (Ga2) 3.91 -0.36 0.04", "O 95 (Ga4) 3.94 0.43 0.10", "Ga 64 (5 O) 3.99 0.18 -0.07"]}, "initial-state_shifts_in_r²SCAN_of_the_cell's_106_O_other_than_a_hydroxyl's": {"mean_change_from_the_perfect_film_of_the_21_within_4_Å_eV": 0.24, "greatest_eV": {"here": 0.74, "at_the_same_sites_in_the_perfect_film": 0.7}, "number_over_+0.8_eV": {"here": 0, "at_the_same_sites_in_the_perfect_film": 0}}, "rough_addition_to_the_shifts_beside_the_defect_if_it_were_alone,_with_no_background_or_free_carriers,_as_a_point_charge_in_the_film's_calculated_static_permittivity_eV": 0.44, "mean_seconds_for_one_hole_on_16_vCPUs,_with_the_last_two_starting_from_r²SCAN's_orbitals": {"the start in PBEsol": 316, "r²SCAN": 495, "LAK": 544, "HSE06": 3156}, "run_times": ["r²SCAN ground state, with core levels and field gradients, in VASP, 2 runs (180 to 181 atoms): 674 to 736 s each on 16 vCPUs (AMD EPYC).", "single points with a core hole in r²SCAN, then LAK, then HSE06, in VASP, 2 runs (181 atoms): 3,330 to 5,695 s each on 16 vCPUs (AMD EPYC).", "LAK ground state, with core levels and field gradients, in VASP (181 atoms): 1,113 s on 16 vCPUs (AMD EPYC).", "HSE06 ground state, with core levels and field gradients, in VASP (181 atoms): 4,078 s on 16 vCPUs (AMD EPYC)."]}